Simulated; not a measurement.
{"formula": "Ba(NH3)2Br2", "space_group": "R-3m", "property": "relaxed structure and formation energy", "method": {"name": "r²SCAN+rVV10", "program": "dft", "known_error": "On layered crystals in our tests, it missed measured formation enthalpies by 0.08 eV per atom and volumes by 1.9% on average. Its competing phases and elements may have used any of our builds. Put on one zero, their energies agreed within 0.13 meV per atom in nine of ten, but about one magnetic run in fifty ended in another state."}, "notes": ["A learned potential took the relaxation's first steps, and DFT finished it. No distortion of lower symmetry was looked for, except any that an order of spins or orbitals brings, so the crystal may be unstable against one.", "The hull is built from a list of measured and predicted phases of these elements, in the same method. Most of those were relaxed by a learned potential and then loosely by DFT, which in a few left the potential's cell as it was.", "The formation energy leaves out zero-point energy, which matters with so much hydrogen, and in our tests those of compounds rich in N–H bonds lay 0.06 to 0.19 eV per atom below their measured enthalpies.", "The formation energy is relative to bcc Ba, N₂ molecules, H₂ molecules and solid Br₂.", "Our list of phases has no other structure of this formula, so none was compared.", "The gap in r²SCAN+rVV10 is typically 20 to 30% too narrow, by our tests."], "structure": {"cell": {"a": 5.489, "c": 17.933}, "sites": [["Ba", "3a", 0, 0, 0], ["N", "6c", 0, 0, 0.1641], ["H", "18h", 0.0985, 0.9015, 0.1866], ["Br", "6c", 0, 0, 0.3928]], "relaxed_in": "r²SCAN+rVV10", "before_relaxation": {"source": "a calculated one from the Alexandria database", "space_group": "R-3m", "cell": {"a": 5.61, "c": 18.53}, "sites": [["Ba", "3a", 0, 0, 0], ["N", "6c", 0, 0, 0.161], ["H", "18h", 0.0971, 0.9029, 0.1829], ["Br", "6c", 0, 0, 0.3925]]}}, "values": {"formation_energy_eV_per_atom": -0.985, "energy_above_hull_meV_per_atom": 0, "cohesive_energy_eV_per_atom": 3.6, "band_gap_eV": 4.92, "gap_is_direct": true, "least_direct_gap_eV": 4.92, "density_g_per_cm3": 3.53, "volume_Å3_per_atom": 14.18, "magnetic_order": "none", "dimensions_of_bonding": 2, "is_polar": false, "nearest_neighbours_Å": {"N–H": 1.02, "H–Br": 2.73, "Ba–N": 2.94}, "neighbours": {"Ba": "2 N at 2.94 Å (180° apart) and 6 Br at 3.34 Å [BaN₂Br₆ cube]", "N": "3 H at 1.02 Å and 1 Ba at 2.94 Å", "H": "1 N at 1.02 Å, facing 1 Br at 2.73 Å (N–H···Br 168°)", "Br": "3 H at 2.73 Å (bonded to other atoms) and 3 Ba at 3.34 Å"}, "lowest_mixture_of_other_formulas": [{"formula": "NH3", "space_group": "P2_13", "share_of_atoms": 0.727, "formation_energy_eV_per_atom": -0.365, "structure_is_from": "the Materials Project"}, {"formula": "BaBr2", "space_group": "Pnma", "share_of_atoms": 0.273, "formation_energy_eV_per_atom": -2.556, "structure_is_from": "the Materials Project"}], "energy_above_that_mixture_meV_per_atom": -23}, "notes_on_the_results": {"notes": ["Through its 2 N and 6 Br, Ba shares edges with 6 Ba.", "The strongest bonds, judged by their lengths, form layers, and the shortest contact between those is H–H at 2.34 Å. Between atoms other than H it is N–N at 3.17 Å.", "The relaxed crystal is itself among the listed phases, one from Alexandria.", "No moments survive from a start with parallel spins.", "The band gap is direct, at Γ."]}, "run_times": {"relaxation_and_ground_state": ["The learned potential PET-MAD, first guess at the structure, which DFT may not use (11 atoms): 14 s on 4 vCPUs (AMD EPYC).", "r²SCAN+rVV10 single point (11 atoms, 4×4×4 k-mesh, spin-polarised): 8 s on 4 vCPUs (AMD EPYC).", "r²SCAN+rVV10 relaxation (11 atoms, 4×4×4 k-mesh, 8 steps): 13 s on 4 vCPUs (AMD EPYC).", "r²SCAN+rVV10 relaxation (11 atoms, 245 k-points, 2 steps): 6 s on 16 vCPUs (AMD EPYC).", "r²SCAN+rVV10 single point with band energies, 2 runs (11 atoms, 108 k-points): 6 s (bands at 3 k-points) and 12 s (bands at 60 k-points) on 4 vCPUs (AMD EPYC).", "Together these used 5.1 vCPU-minutes."]}}